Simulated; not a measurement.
{"formula": "CuNi4S8", "space_group": "F-43m", "property": "a calculation that gave no result", "of": {"calculation": "the spins' linear response", "settings": {"transition": "Curie", "functional": "r2SCAN"}}, "method": {"name": "the spins' linear response, for the crystal as relaxed in r²SCAN", "program": "dft"}, "caution": "The crystal's structure or ground state is in some doubt; see the notes after the results.", "structure": {"cell": {"a": 9.47}, "sites": [["Cu", "4a", 0, 0, 0], ["Ni", "16e", 0.3774, 0.3774, 0.3774], ["S", "16e", 0.1364, 0.1364, 0.1364], ["S", "16e", 0.6138, 0.6138, 0.6138]], "relaxed_in": "r²SCAN", "starting_structure": "a calculated one from the Alexandria database"}, "ground_state": {"method": "r²SCAN", "program": "dft", "energy_above_hull_meV_per_atom": 52, "magnetic_order": "ferromagnetic", "kind_of_order_is_decided_in_this_method": false}, "notes_on_the_results": {"notes": ["The calculation in r²SCAN gave no ordering temperature. On the response's finer mesh some of its spins lose over half of their moment, which makes it another magnetic state, so there are no values.", "The remaining notes are on the crystal's structure and ground state.", "The magnetic order is undecided, since the lowest states are too close to rank with confidence. DFT often gives a metal weak moments that the real one lacks, so this one's may not be real."]}, "run_times": {"this_calculation": ["r²SCAN single point (13 atoms, 4×4×4 k-mesh, spin-polarised, light settings): 13 s on 4 vCPUs (AMD EPYC).", "r²SCAN single point with exchange couplings (13 atoms, 432 k-points, spin-polarised): 11 min on 16 vCPUs (AMD EPYC).", "Together these used 2.9 vCPU-hours."]}}